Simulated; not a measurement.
{"formula": "Zn3As2", "space_group": "P4_2/nmc", "property": "relaxed structure and ground state", "method": {"name": "vdW-DF3-opt2", "program": "VASP 6.6.1", "in_general": "The crystal is relaxed with density functional theory in VASP, a plane-wave PAW code, using vdW-DF3-opt2, a nonlocal van der Waals functional, with spin. DFT starts from a learned potential's guess (PET-MAD or PET-OMat) where that lies near the starting structure, and from the starting structure too where the guess goes far. A few collinear magnetic orders are tried wherever a moment survives, and the relaxation keeps the starting symmetry unless such an order lowers it. All this is at 0 K, for perfectly ordered crystals, without zero-point energy, spin–orbit coupling or a Hubbard U. VASP gives the energies, forces and stresses, and our own optimiser moves the atoms and the cell, with the stress corrected for the finite cutoff."}, "structure": {"origin_choice": 2, "cell": {"a": 8.369, "c": 11.779}, "sites": [["Zn", "8g", 0.25, 0.0311, 0.1376], ["Zn", "8g", 0.25, 0.5026, 0.3961], ["Zn", "8g", 0.25, 0.529, 0.861], ["As", "4c", 0.75, 0.25, 0.002], ["As", "4d", 0.25, 0.25, 0.4971], ["As", "8f", 0.0013, 0.9987, 0.25]], "relaxed_in": "vdW-DF3-opt2", "starting_structure": "a calculated one from the Materials Project", "before_relaxation": {"space_group": "P4_2/nmc", "origin_choice": 2, "cell": {"a": 8.327, "c": 11.736}, "sites": [["Zn", "8g", 0.25, 0.0304, 0.1362], ["Zn", "8g", 0.25, 0.5032, 0.3962], ["Zn", "8g", 0.25, 0.528, 0.8601], ["As", "4c", 0.75, 0.25, 0.0033], ["As", "4d", 0.25, 0.25, 0.4963], ["As", "8f", 0.0023, 0.9977, 0.25]]}}, "values": {"volume_Å3_per_atom": 20.63, "density_g_per_cm3": 5.57, "formation_energy_eV_per_atom": -0.122, "band_gap_eV": 0.0, "magnetic_order": "none"}, "notes_on_the_results": {"notes": ["Relaxed Zn₃As₂: space group P4_2/nmc, 40 atoms in the primitive cell, 20.63 Å³ per atom, 5.57 g/cm³", "Neighbours: Zn1 has 4 As (1 at 2.47, 2 at 2.48 and 1 at 2.87 Å) and 3 Zn (1 at 3.06 and 2 at 3.16 Å) [ZnAs₄ tetrahedron, uneven bonds, angles 102 to 116°]. Zn2 has 4 As (1 at 2.42, 1 at 2.43 and 2 at 2.70 Å) and 5 Zn (1 at 3.06, 2 at 3.16 and 2 at 3.18 Å) [ZnAs₄ tetrahedron, uneven bonds, angles 101 to 120°]. Zn3 has 4 As (1 at 2.45, 2 at 2.49 and 1 at 2.83 Å) and 2 Zn at 3.18 Å [ZnAs₄ tetrahedron, uneven bonds, angles 102 to 115°]. As1 has 6 Zn (2 at 2.42, 2 at 2.45 and 2 at 2.87 Å). As2 has 6 Zn (2 at 2.43, 2 at 2.47 and 2 at 2.83 Å). As3 has 6 Zn (2 at 2.48, 2 at 2.49 and 2 at 2.70 Å).", "Formation energy: −0.122 eV per atom, from hcp Zn (space group P6_3/mmc) and grey As (space group R-3m).", "Magnetism: no moments. No lower state came from starting with parallel spins.", "Band gap (vdW-DF3-opt2): none, as the valence and conduction bands overlap, by at least 0.04 eV. The density of states at the Fermi level, averaged over about 0.1 eV, is under 0.02 per eV per atom."]}, "run_times": {"this_calculation": ["The learned potential PET-MAD, first guess at the structure, which DFT may not use (40 atoms): 9 s on 4 vCPUs (AMD EPYC).", "VASP, vdW-DF3-opt2 single point, 4 runs (40 atoms): from 3.2 min (8 k-points, spin-polarised, light settings) to 9.6 min (64 k-points) on 32 vCPUs, summing to 24 min.", "The learned potential PET-OMat, finite-difference Hessian to precondition DFT's relaxation (40 atoms): 13 s on 4 vCPUs (AMD EPYC).", "VASP, vdW-DF3-opt2 relaxation (40 atoms, 36 k-points, 9 steps): 45 min on 32 vCPUs (AMD EPYC).", "VASP, vdW-DF3-opt2 single point with band energies (40 atoms, 64 k-points, bands at 129 k-points): 54 min on 32 vCPUs (AMD EPYC).", "Together these used 66 vCPU-hours."]}}